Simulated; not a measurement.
{"formula": "Ru2IrGa3", "space_group": "P4/mmm", "property": "electric field gradients and quadrupole couplings", "method": {"name": "r²SCAN", "program": "dft", "known_error": "These runs use's own PAW data, which differ from the ground state's."}, "notes": ["The gradients are for atoms at rest. Vzz is the tensor's principal value of largest size. A coupling is the size of eQVzz/h, for the isotope's tabulated quadrupole moment Q (Stone, IAEA, INDC(NDS)-0833, 2021). A site's number counts its element's sites in the structure's order.", "Spin–orbit coupling is left out, which can move the gradients at and beside Ir. In our tests it moved some heavy elements' by next to nothing, and Bi's in Bi₂Se₃ by over half."], "caution": "Some of these results are doubtful; see the notes after them.", "structure": {"cell": {"a": 2.998, "c": 9.051}, "sites": [["Ru", "2g", 0, 0, 0.3336], ["Ir", "1a", 0, 0, 0], ["Ga", "1d", 0.5, 0.5, 0.5], ["Ga", "2h", 0.5, 0.5, 0.1728]], "relaxed_in": "r²SCAN", "starting_structure": "a calculated one from the Alexandria database"}, "values": {"sites": {"Ru": {"Vzz_1e21_V_per_m2": 0.9, "asymmetry": 0.0, "isotope": "101Ru", "quadrupole_coupling_size_MHz": 9.99, "highest_NQR_line_MHz": 3.0}, "Ir": {"Vzz_1e21_V_per_m2": -4.91, "asymmetry": 0.0, "Vzz_axis": "along c", "isotope": "191Ir", "quadrupole_coupling_size_MHz": 96.8, "highest_NQR_line_MHz": 48.4}, "Ga1": {"Vzz_1e21_V_per_m2": 0.16, "asymmetry": 0.0, "isotope": "69Ga", "quadrupole_coupling_size_MHz": 0.68, "highest_NQR_line_MHz": 0.34}, "Ga2": {"Vzz_1e21_V_per_m2": 0.11, "asymmetry": 0.0, "isotope": "69Ga", "quadrupole_coupling_size_MHz": 0.452, "highest_NQR_line_MHz": 0.226}}}, "ground_state": {"method": "r²SCAN", "program": "dft", "energy_above_hull_meV_per_atom": 20, "magnetic_order": "none"}, "notes_on_the_results": {"notes": ["By Löwdin's projections in the DFT code, Ir's d orbitals hold 8.13 electrons, and dxy + dx²−y² − (dxz + dyz)/2 − dz² is −0.03, with z along the axis of Vzz. These counts move charge from anions to cations, so they compare only between sites with like neighbours, and to about 0.03 electron. A positive imbalance makes Vzz more positive, but uneven p orbitals, which aren't counted, often outweigh it.", "The gradient at Ir is less sure than the known error says.", "At Ru, Ga1 and Ga2, a coarser mesh of k-points may change the gradient by up to a quarter, or by 0.04 × 10²¹ V/m² where it is small."]}, "run_times": {"this_property": ["r²SCAN single point with electric field gradients (6 atoms, 4,704 k-points): 51 s on 4 vCPUs (Intel Xeon).", "r²SCAN single point with electric field gradients on a coarser k-mesh as a check (6 atoms, 2,250 k-points): 52 s on 4 vCPUs (Intel Xeon).", "r²SCAN single point (6 atoms, 1,152 k-points): 11 s on 4 vCPUs (AMD EPYC).", "Together these used 7.6 vCPU-minutes."]}}